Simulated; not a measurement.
{"formula": "Hf2(CN2)N2", "space_group": "P-3m1", "property": "band gap under pressure", "method": {"name": "r²SCAN, from cells of slightly less and more volume with the shape and atoms relaxed, at 0 K", "program": "dft", "known_error": "In our tests of r²SCAN on nine mostly stiff crystals without moments, the gap's dE/d ln V was on average 1.0 eV from the measured one and its dE/dP 7 meV per GPa, though a soft crystal's error per GPa can be many times that."}, "notes": ["The slopes leave out spin–orbit coupling, which can change them.", "The remaining notes are on the crystal's structure and ground state.", "The gap in r²SCAN is typically 20 to 30% too narrow, by our tests."], "structure": {"cell": {"a": 3.515, "c": 8.041}, "sites": [["Hf", "2d", "1/3", "2/3", 0.3358], ["C", "1a", 0, 0, 0], ["N", "2c", 0, 0, 0.1524], ["N", "2d", "1/3", "2/3", 0.6057]], "relaxed_in": "r²SCAN", "starting_structure": "a calculated one, made by putting other elements into a structure from the Materials Project or the Crystallography Open Database and relaxing it with the learned potential PET-OMat"}, "values": {"gap_slope_with_pressure_meV_per_GPa": 14.6, "gap_slope_with_log_volume_eV": -2.61, "least_direct_gap_slope_with_log_volume_eV": -2.71, "hydrostatic_bulk_modulus_GPa": 179}, "ground_state": {"method": "r²SCAN", "program": "dft", "energy_above_hull_meV_per_atom": 0, "band_gap_eV": 2.8, "band_gap_with_spin_orbit_eV": 2.79, "magnetic_order": "none"}, "notes_on_the_results": {"notes": ["With 2% less and more volume (steps of 0.02 in ln V), and the shape and atoms relaxed, the pressure changes by +3.73 and −3.42 GPa, which is a bulk modulus of 179 GPa. Each 1% of volume changes a by 0.37% and c by 0.26%.", "The r²SCAN gap changes by +51 meV when squeezed and by −53 meV when stretched, so dE/d ln V is −2.61 eV and dE/dP is 14.6 meV per GPa.", "The least direct gap changes by +54 meV when squeezed and by −54 meV when stretched, so its dE/d ln V is −2.71 eV and its dE/dP is 15.1 meV per GPa."]}, "run_times": {"this_property": ["r²SCAN relaxation in a fixed cell, 5 runs (7 atoms, 540 k-points): from 8 s (1 step) to 41 s (5 steps) on 4 vCPUs, summing to 1.9 min.", "r²SCAN single point with band energies, 3 runs (7 atoms, 144 k-points, bands at 54 k-points): 6 s each on 4 vCPUs (AMD EPYC), summing to 18 s.", "Together these used 8.9 vCPU-minutes."]}}